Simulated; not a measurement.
{"formula": "CsPbNbS4", "space_group": "P2_1/m", "property": "band gap", "method": {"name": "HSE06, without phonons or spin–orbit coupling, but for the values that name the coupling", "program": "dft", "known_error": "In our tests on 56 compounds of Tl, Pb or Bi, HSE06 without spin–orbit coupling missed the measured gap by 0.5 eV on average, and was usually too wide."}, "notes": ["HSE06's band edges were sought on its k-mesh, at points where the ground state's bands lie at or near their edges, and where its own levels pointed to a narrower gap. So a place that symmetry doesn't fix is usually taken from those bands, and is only rough.", "The change that spin–orbit coupling makes to the gap is from HSE06 made self-consistent with it.", "In our tests on 16 gaps under 4 eV, HSE06 with the coupling was 0.2 eV narrower than measured on average, and it can be 1 eV narrower in an ionic crystal.", "Coordinates of k are in the reciprocal axes of the conventional cell."], "structure": {"cell": {"a": 6.942, "b": 7.022, "c": 9.318, "beta": 107.85}, "sites": [["Cs", "2e", 0.2288, 0.25, 0.4377], ["Pb", "2e", 0.2619, 0.25, 0.9511], ["Nb", "2e", 0.7119, 0.25, 0.8267], ["S", "2e", 0.9045, 0.25, 0.6683], ["S", "2e", 0.9177, 0.25, 0.0682], ["S", "4f", 0.5007, 0.0053, 0.2109]], "relaxed_in": "r²SCAN+rVV10", "starting_structure": "a calculated one from the Alexandria database"}, "values": {"band_gap_eV": 3.0, "gap_type": "indirect", "valence_top_at": "near k = (0.49, 0.41, 0.02)", "conduction_bottom_at": "zone-boundary point k = (0.5, 0, −0.5)", "least_direct_gap_eV": 3.17, "least_direct_gap_at": "near k = (0.52, 0.27, −0.11)", "band_gap_with_spin_orbit_eV": 2.8, "least_direct_gap_with_spin_orbit_eV": 2.96}, "ground_state": {"method": "r²SCAN+rVV10", "program": "dft", "energy_above_hull_meV_per_atom": 25, "band_gap_eV": 2.44, "band_gap_with_spin_orbit_eV": 2.28, "magnetic_order": "none"}, "run_times": {"this_property": ["HSE06 single point with band energies, 2 runs (14 atoms): 17 s (12 k-points, bands at 4 k-points) and 37 s (24 k-points, bands at 7 k-points) on 16 vCPUs (Intel Xeon).", "HSE06+SOC single point with band energies (14 atoms, 12 k-points, bands at 4 k-points): 2.4 min on 16 vCPUs (Intel Xeon).", "Together these used 53 vCPU-minutes."]}}